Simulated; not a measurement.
{"formula": "BaSrSnGe", "space_group": "Amm2", "property": "optical response and colour of a metal", "method": {"name": "r²SCAN", "program": "dft", "known_error": "In our tests on 21 metals, its reflectance near 633 nm missed the measured one by 4 percentage points in the median, but by 19 to 28 in copper, TiN and AuAl₂, and in an earlier test by 38 in VN."}, "notes": ["The spectrum is that of independent particles, without local fields or spin–orbit coupling. The free electrons' damping isn't calculated, but taken as 0.1 eV. The transitions between bands are smeared by 0.1 eV, and their lifetimes, which would smooth peaks and dips, are left out.", "A reflectance is a flat surface's at normal incidence, and the colour is that of its mirror reflection in daylight. They and ε are means over polarisations. The film is free-standing and has that mean ε, and the sunlight is AM1.5G. The sphere is far smaller than the wavelength, and a value for a range is a mean over photon energy.", "The lowest plasmon is taken as the first energy at which ε₁ rises through zero with an ε₂ under 2, or under 5 if that zero is sharp. The strongest peak of energy loss can lie far higher. Over 8 eV ε₁ often grazes zero, so the plasmon can be many eV wide, and another zero could have counted. Its energy hasn't been tested against measurement."], "values": {"unscreened_plasma_energy_of_free_electrons_eV": 2.26, "least_unscreened_plasma_energy_over_polarisations_eV": 1.44, "polarisation_of_plasmon_and_onset": "along a", "lowest_plasmon_eV": 10.88, "interband_onset_eV": null, "reflectance_percent": {"450 nm": 45, "550 nm": 42, "633 nm": 43, "650 nm": 42}, "permittivity_at_633_nm": {"ε1": 14, "ε2": 15}, "interband_ε2": {"0.5 eV": 9.0, "0.75 eV": 15, "1 eV": 6.6, "1.25 eV": 5.2, "1.5 eV": 4.4, "2 eV": 16, "3 eV": 16, "5 eV": 5.4}, "colour_CIELAB": {"L*": 71, "a*": 4, "b*": -3, "C*": 5}, "sunlight_absorbed_by_an_opaque_piece_percent": 61, "daylight_through_a_10_nm_film_percent": 30, "width_of_hyperbolic_range_eV": 0.0, "absorption_of_a_small_sphere_in_water_um2_per_um3": {"400 to 700 nm": 10, "700 to 1350 nm": 5.0}, "mean_interband_ε2_from_800_to_2500_nm": 8.1}, "structure": {"cell": {"a": 4.424, "b": 5.095, "c": 12.191}, "sites": [["Ba", "2a", 0, 0, 0], ["Sr", "2b", 0.5, 0, 0.2706], ["Sn", "2a", 0, 0, 0.7088], ["Ge", "2b", 0.5, 0, 0.5667]], "relaxed_in": "r²SCAN", "starting_structure": "a calculated one from the Alexandria database"}, "ground_state": {"method": "r²SCAN", "program": "dft", "energy_above_hull_meV_per_atom": 36, "magnetic_order": "none"}, "notes_on_the_results": {"notes": ["The free electrons' plasma energy is 2.26 eV (2.8 along a, 2.3 along b and 1.4 along c). The plasmon is given for light polarised along a, where the crystal conducts best. That polarisation's ε₁ first rises through zero at 0.54 eV, but with an ε₂ of 17 that is too damped to count as a plasmon. The lowest zero that is sharp, or has little loss, is the plasmon at 10.88 eV.", "Up to 8 eV, the mean ε₂ of the transitions between bands has local peaks of 15 at 0.7 eV, 17 at 2.1 eV, 16 at 3.0 eV and 4.3 at 6.5 eV. For light polarised along a, the ε₂ of the transitions between bands is already over 1 at 0.3 eV, the lowest energy that is looked at, so no onset is given. A clear window, in which it stays under 1 just above the plasmon, is looked for only where the plasmon lies under 5 eV.", "At 633 nm, by axis, ε is 19 + 24i along a, 8.0 + 8.3i along b and 15 + 13i along c. Depending on the polarisation, it reflects 52% along a, 33% along b and 43% along c, a contrast of 19 points.", "Between 0.5 and 5 eV, a small sphere of it in water absorbs with its most prominent peak at 1.01 eV, where its cross-section for each volume is 8.1 μm² per μm³ and ε is −1.4 + 7.0i for the polarisation that absorbs most. By 5 eV that cross-section has risen further, to 91. The sphere's plasmon needs ε₁ near −3.5 and a small ε₂.", "From 2.53 eV to 4.03 eV, ε₁ is negative for one polarisation and positive for another, and that is the widest of several such stretches. But to count as hyperbolic it has to be larger in size than ε₂ in both, and no such range is 0.05 eV wide. Within that stretch it comes nearest at 3.20 eV, where ε is −4.2 + 11i along a, 5.4 + 14i along b and −1.5 + 18i along c."]}, "run_times": {"this_property": ["r²SCAN single point with independent-particle optics (4 atoms, 448 k-points, 112-point k-mesh for the optics, 73 bands, k·p interpolation between the k-points): 57 s on 4 vCPUs (AMD EPYC)."]}}